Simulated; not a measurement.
{"formula": "Dy4GaSbS9", "space_group": "Aea2", "property": "relaxed structure and ground state", "method": {"name": "PBE", "program": "our DFT code", "in_general": "The crystal is relaxed with density functional theory in our DFT code, a plane-wave PAW code, using PBE, a GGA functional, with spin. DFT starts from a learned potential's guess (PET-MAD or PET-OMat) where that lies near the starting structure, and from the starting structure too where the guess goes far. A few collinear magnetic orders are tried wherever a moment survives, and the relaxation keeps the starting symmetry unless such an order lowers it. All this is at 0 K, for perfectly ordered crystals, without zero-point energy, spin–orbit coupling, a Hubbard U or long-range dispersion forces.", "caveats": ["Holding 4f in the core can leave false steps in formation energy against La and Lu, which keep it in the valence. We haven't measured them in PBE. A frozen 4f shell overstates the lanthanides' contraction. In our r²SCAN tests against measured cells, insulators' volumes were typically 2% too large with Pr or Nd and 1 to 2% too small with Dy to Tm, against 0.5% too large with Y, La or Lu.", "Our PAW files hold the 4f electrons of Dy in the core, as those of a trivalent ion, so its 4f moments and levels are left out unless a method treats that shell by name."]}, "notes": ["Dy is calculated as trivalent, with its 4f electrons held in the core, so their moment and levels are left out. Its PAW file is pslibrary's, regenerated by Quantum ESPRESSO 7.5's atomic code with an added f projector that was set by agreement with VASP.", "Holding 4f in the core can leave false steps in formation energy against La and Lu, which keep it in the valence. We haven't measured them in PBE. A frozen 4f shell overstates the lanthanides' contraction. In our r²SCAN tests against measured cells, insulators' volumes were typically 2% too large with Pr or Nd and 1 to 2% too small with Dy to Tm, against 0.5% too large with Y, La or Lu."], "structure": {"cell": {"a": 13.539, "b": 13.876, "c": 14.196}, "sites": [["Dy", "8b", 0.0992, 0.1719, 0], ["Dy", "8b", 0.1043, 0.1088, 0.455], ["Dy", "8b", 0.1876, 0.1649, 0.7198], ["Dy", "8b", 0.1886, 0.3902, 0.4924], ["Ga", "8b", 0.09, 0.394, 0.2279], ["Sb", "8b", 0.1132, 0.4178, 0.7653], ["S", "4a", 0, 0, 0.0071], ["S", "4a", 0, 0, 0.634], ["S", "8b", 0.0158, 0.1944, 0.8196], ["S", "8b", 0.0699, 0.2546, 0.5758], ["S", "8b", 0.0829, 0.094, 0.2595], ["S", "8b", 0.0995, 0.4084, 0.9393], ["S", "8b", 0.1895, 0.2998, 0.1327], ["S", "8b", 0.1972, 0.4861, 0.3171], ["S", "8b", 0.2442, 0.232, 0.388], ["S", "8b", 0.2454, 0.0577, 0.072]], "relaxed_in": "PBE", "starting_structure": "a measured one from the Crystallography Open Database", "before_relaxation": {"space_group": "Aea2", "cell": {"a": 13.476, "b": 13.81, "c": 14.011}, "sites": [["Dy", "8b", 0.1007, 0.1714, 0], ["Dy", "8b", 0.1037, 0.1111, 0.448], ["Dy", "8b", 0.183, 0.1655, 0.717], ["Dy", "8b", 0.1869, 0.3905, 0.4901], ["Ga", "8b", 0.0917, 0.3945, 0.2268], ["Sb", "8b", 0.113, 0.4199, 0.7597], ["S", "4a", 0, 0, 0.0085], ["S", "4a", 0, 0, 0.6344], ["S", "8b", 0.0104, 0.1956, 0.8212], ["S", "8b", 0.0681, 0.2534, 0.5738], ["S", "8b", 0.0818, 0.0944, 0.2499], ["S", "8b", 0.0991, 0.4103, 0.9335], ["S", "8b", 0.1902, 0.301, 0.1311], ["S", "8b", 0.1966, 0.4888, 0.3156], ["S", "8b", 0.2453, 0.2338, 0.3845], ["S", "8b", 0.2485, 0.0574, 0.0693]]}}, "values": {"volume_Å3_per_atom": 22.22, "density_g_per_cm3": 5.63, "formation_energy_eV_per_atom": -1.556, "band_gap_eV": 2.21, "least_direct_gap_eV": 2.27, "magnetic_order_without_4f_moments": "none"}, "measured": ["Measured at an unlisted temperature: a = 13.476 Å, b = 13.810 Å and c = 14.011 Å (Chen et al., Journal of the American Chemical Society, 2011; COD 4105843). The relaxed volume is 2.3% larger. In the measured cell, the relaxed fractional coordinates put every atom within 0.10 Å of its measured place."], "notes_on_the_results": {"notes": ["Relaxed Dy₄GaSbS₉: space group Aea2, 60 atoms in the primitive cell, 22.22 Å³ per atom, 5.63 g/cm³", "Neighbours: Dy1 has 7 S (6 at 2.73 to 2.86 and 1 at 3.39 Å) [2 more S at 3.85 to 3.89 Å]. Dy2 has 7 S (6 at 2.69 to 2.80 and 1 at 3.28 Å) [2 more S at 3.71 to 3.74 Å]. Dy3 has 8 S (6 at 2.72 to 2.88 and 2 at 3.31 to 3.63 Å). Dy4 has 7 S at 2.70 to 2.98 Å. Ga has 4 S (1 at 2.29, 2 at 2.31 and 1 at 2.33 Å) [GaS₄ tetrahedron, angles 106 to 113°]. Sb has 4 S (2 at 2.48, 1 at 2.66 and 1 at 2.83 Å) [SbS₄, all to one side, with angles of 80 to 159°]. S1 has 4 Dy (2 at 2.74 and 2 at 2.98 Å). S2 has 2 Ga at 2.33 Å (110° apart) and 4 Dy (2 at 3.28 and 2 at 3.63 Å). S3 has 1 Ga at 2.29 Å and 2 Dy at 2.75 and 2.82 Å. S4 and S9 have 4 Dy at 2.69 to 2.88 Å. S5 has 2 Sb at 2.48 and 2.66 Å and 2 Dy at 2.80 and 3.31 Å. S6 has 1 Sb at 2.48 Å and 4 Dy (3 at 2.78 to 2.98 and 1 at 3.39 Å). S7 has 1 Ga at 2.31 Å and 3 Dy (1 at 2.79, 1 at 2.86 and 1 at 2.87 Å). S8 has 1 Ga at 2.31 Å, 2 Dy at 2.82 and 2.84 Å and 1 Sb at 2.83 Å. S10 has 4 Dy (1 at 2.70, 1 at 2.72 and 2 at 2.73 Å). The shortest Dy–Sb distance is 3.71 Å, Ga–Ga 3.82 Å, Sb–Sb 3.82 Å, Dy–Ga 3.85 Å and Dy–Dy 3.99 Å.", "Formation energy: −1.556 eV per atom, from hcp Dy (space group P6_3/mmc), α-Ga (space group Cmce), rhombohedral Sb (space group R-3m) and orthorhombic S₈ (space group Fddd).", "Magnetism: no moments survive from a start with parallel spins. Dy's 4f moment is left out, since its 4f electrons are held in the core.", "Band gap (PBE): 2.21 eV, indirect, from a point near k = (0.34, 0, 0.05) to the zone-boundary point k = (0, 0, 1). The least direct gap is 2.27 eV, at a point near k = (0.26, 0.08, 0). Here k is in the reciprocal axes of the conventional cell."]}, "run_times": {"this_calculation": ["The learned potential PET-OMat, first guess at the structure, which DFT may not use (60 atoms): 9 s on 4 vCPUs (Intel Xeon).", "Our DFT code, PBE single point, 2 runs (60 atoms): 45 s (32 k-points) and 3.5 min (8 k-points, spin-polarised) on 16 vCPUs.", "Our DFT code, PBE relaxation (60 atoms, 8 k-points, 9 steps): 3.3 min on 16 vCPUs (AMD EPYC).", "Our DFT code, PBE single point with band energies, 3 runs (60 atoms, 8 k-points): from 2.3 min (bands at 26 k-points) to 2.8 min (bands at 33 k-points) on 16 vCPUs (AMD EPYC), summing to 7.4 min.", "Together these used 4.0 vCPU-hours."]}}